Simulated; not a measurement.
{"formula": "MoS2", "space_group": "R3m", "property": "core-level shift in X-ray photoemission", "of": {"line": "S 2p", "reference": "2H-TaS₂, in space group 194"}, "method": {"name": "r²SCAN without spin–orbit coupling, with a core electron taken out of one atom in a supercell of 48 atoms, and the valence electrons relaxed (ΔSCF). Our own script subtracts the reference crystal's result", "program": "VASP 6.6.1, with our DFT code and pydefect 0.10.1 for a charged supercell's images", "known_error": "In our tests on 31 lines of mostly covalent crystals with a gap and no oxygen or halogen, it missed the measured shifts by 0.3 eV on average, usually too high, and by about 0.9 in diamond, AlN and ZnS, while in ionic oxides most shifts were about 1 eV too high."}, "notes": ["The hole leaves the supercell charged. The screening part includes a correction of +0.20 eV for its periodic images, with the electrons' permittivity of 5.9 to 14.8 that our DFT code gives in r²SCAN.", "Counted from the valence band's top, as the known error's measurements of such crystals are too, a shift tells as much of that top as of the atom's charge. Counted from the Fermi level, as most spectra are, the line would lie higher by up to that top's real distance from the conduction band. The top is r²SCAN's, whose error differs between kinds of state, so a small shift between two crystals with unlike tops may be the functional's.", "The sites of S are numbered as the structure lists them, and a value without a site is the mean over its atoms.", "A positive shift is a higher binding energy than the reference's. The initial-state part is from the level's depth in the ground state, and the screening part is positive where the hole is screened less well than in the reference. Satellites, vibrations and surfaces are left out.", "The level's depth is from the crystal's own cell, and the screening part from two runs of the supercell with the same settings, with the hole and without. There the hole's atom is a species of its own, and the others may have softer PAW files.", "The reference was calculated at its measured structure."], "caution": "The crystal's structure or ground state is in some doubt; see the notes after the results.", "values": {"binding_energy_from_the_valence_band_top_eV": 161.81, "binding_energy_shift_eV": 1.0, "initial_state_part_eV": 0.84, "screening_part_eV": 0.16, "binding_energy_from_the_valence_band_top_by_site_eV": {"S1": 161.81, "S2": 161.81}, "binding_energy_shift_by_site_eV": {"S1": 1.0, "S2": 1.0}, "initial_state_part_by_site_eV": {"S1": 0.84, "S2": 0.84}, "screening_part_by_site_eV": {"S1": 0.16, "S2": 0.16}, "counted_from": "the valence band's top", "reference_counted_from": "the Fermi level"}, "structure": {"cell": {"a": 3.175, "c": 18.582}, "sites": [["Mo", "3a", 0, 0, 0], ["S", "3a", 0, 0, 0.2497], ["S", "3a", 0, 0, 0.417]], "relaxed_in": "r²SCAN+rVV10", "starting_structure": "a measured one from the Crystallography Open Database"}, "ground_state": {"method": "r²SCAN+rVV10", "program": "our DFT code", "energy_above_hull_meV_per_atom": 0, "magnetic_order": "none"}, "notes_on_the_results": {"notes": ["The remaining notes are on the crystal's structure and ground state.", "At its size, the gap in r²SCAN+rVV10 is typically 20 to 40% too narrow, by our tests, and can be under half the real one."]}, "run_times": {"this_property": ["Our DFT code, r²SCAN DFPT permittivity and Born charges with their ground state (3 atoms, 722 k-points, further k-points of its own for the field's response): 11 s on 4 vCPUs (AMD EPYC).", "pydefect, image-charge correction: 2 s on 4 vCPUs (AMD EPYC).", "Its runs, timed or not, include those on its reference."]}}